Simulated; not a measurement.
{"step": "MoCp2* + H* → Mo(Cp)* + CpH*", "abbreviations": {"CpH": "cyclopentadiene, C5H6", "Cp": "cyclopentadienyl, C5H5"}, "face": "Mo(321)", "about": "Part of a network of reactions for the thermal atomic layer deposition of Mo on itself. The slab was cut from the crystal at rev-vdW-DF2's lattice (a = 3.149 Å), and is 8.2 Å thick, with its lowest 45% of atoms held. It has narrow (110) terraces, between close-packed steps. In rev-vdW-DF2's tests of this slab with Cl, CO and an adatom, a finer k-mesh than the energies' moved an energy of adsorption by up to 0.02 eV (0.9%), a wider cell (where the site was the same) by 0.010 eV (0.5%), and more held layers by 0.007 eV (0.4%), where the percentages are of those energies' mean size.", "method": "Plane-wave PAW DFT in our DFT code. rev-vdW-DF2 made the structures and vibrations, from starts that learned potentials proposed, and r²SCAN+rVV10, optB88-vdW and RPBE are single points on those structures. optB88-vdW is close kin to rev-vdW-DF2, so their agreement shows little, and RPBE has no dispersion, so it binds large fragments too weakly. A star marks what is adsorbed. Each fragment is alone in its cell on a clean face, where a film that grows is crowded and rough. Energies are electronic, with no zero-point energy unless they say so. The slab is Mo99, with its lowest 45 atoms held, in a cell of 1.67 nm² by 25 Å, with a dipole correction. Its k-mesh is 2×2 shifted for structures and 2×2 shifted for energies, which are extrapolated from a Gaussian smearing of 0.2 eV. Each energy had a search for lower electronic states. rev-vdW-DF2's also tested for a magnet, and the other methods have spin only where it found one. Wavenumbers are with the slab held still, so by the reduced mass the stretch of a bond to one of its atoms is too low, by up to about half where that atom is much the lighter. Reactants and products are each at their lowest found, and apart, from runs that aren't among those timed here. Atoms count as bonded within 1.22 times the sum of their covalent radii plus 0.1 Å, and hollows of different stacking aren't told apart.", "search": "The learned potential PET-MAD began 32 scans, and refined the lowest, which it also tried at 24 other places. Another learned potential climbed from 32 copies of the lowest tops. A second search began from a low pose of MoCp2* that DFT had relaxed. DFT tried 2 of the lowest paths, and a lower one may exist. Moves between sites and conformers are taken to be faster than the step. One calculator jumped between all these structures, which is the likely cause of any warning on its trajectory's energy.", "known_errors": ["Against 15 barriers of small molecules on Ru, Rh, Ir and NiAl, derived from measurements (three are those of functionals that match molecular beams, one of them RPBE), the mean absolute error was 0.41 eV (46% of the mean size) in rev-vdW-DF2, 0.50 (55%) in r²SCAN+rVV10, 0.35 (39%) in optB88-vdW and 0.16 (18%) in RPBE. On average rev-vdW-DF2 put the 7 from the gas 0.56 eV (77%) too low, the 5 splittings on the surface 0.29 eV (31%) too low and the 3 recombinations 0.28 eV (22%) too high. In rev-vdW-DF2, 29 differences between them of over 0.2 eV (0.87 on average) were 58% off, and 86% had the right sign. So rev-vdW-DF2 missed our pass mark (0.2 eV and 25%, with differences under 50% off and 85% right in sign). RPBE met it. Trends between faces are barely tested. No measured case had a halogen, a precursor or a large ligand, or was on Mo or a silicide.", "In all 26 whole reactions that were checked against tabulated enthalpies (of metal halides, carbonyls and RuO₄), all four methods put the way from the gaseous precursor to the film too far uphill, by a mean 1.6 to 1.9 eV a molecule (47% to 57% of the mean size). Their spread doesn't show this error, and how it's shared among the steps is unknown.", "A random 162 steps were searched again on PET-MAD alone, about three times as hard and from another seed. In rev-vdW-DF2 its top was over 0.1 eV lower (about 14% of a typical barrier) in 24, and that much higher in 11. Only 10 of the lower ones were converged saddles that lead to the products, and those were at most 0.5 eV lower.", "As a test of the program alone, VASP made r²SCAN+rVV10 single points on the same structures for 1099 steps of smaller fragments without spin. Its barriers differed from our DFT code's by a mean 0.004 eV (0.6% of their mean size), and by at most 0.03."], "outcome": "The top is a saddle that was converged on DFT's forces, with a negative curvature along its mode. DFT relaxations from its two sides gave the structures before and after it. Those could stop at 0.05 eV/Å, so either may be a shelf and no true minimum. It's the highest point of a path of several stages, not all of which DFT followed. The saddle's mode hardly changes the reacting Mo–C or C–H distance, so it's mainly another motion, such as a turn, a slide or an approach to the slab.", "top_above_the_reactants_eV": {"rev-vdW-DF2": 1.39, "r²SCAN+rVV10": 1.59, "optB88-vdW": 1.39, "RPBE": 1.41, "range": "0.20 eV, 14% of their mean size (0.20 eV without RPBE)"}, "reaction_energy_eV": {"rev-vdW-DF2": 0.57, "r²SCAN+rVV10": 0.72, "optB88-vdW": 0.58, "RPBE": 0.46, "range": "0.26 eV, 45% of their mean size (0.15 eV without RPBE)", "signs": "agree"}, "rates": {"about": "By transition-state theory, at kT/h over the highest in free energy of the top and the two sides, with no tunnelling, diffusion or count of equivalent paths. Where two fragments meet, a constant is per site, and is to be multiplied by both coverages. The adsorbate's atoms vibrate harmonically on a rigid slab, with imaginary modes and those under 50 cm⁻¹ raised to that, which understates the entropy of what is loosely bound.", "°C": [200, 300, 400], "forward": {"rev-vdW-DF2_zero_point_change_to_the_top_eV": 0.03, "rev-vdW-DF2_prefactor_over_the_top_at_300_°C_per_s": "5.0e+12", "log10_rate_constant_per_s": {"rev-vdW-DF2": [-2.4, 0.2, 2.1], "r²SCAN+rVV10": [-4.6, -1.6, 0.6], "optB88-vdW": [-2.4, 0.3, 2.2], "RPBE": [-2.7, 0.0, 2.0], "range": [2.2, 1.9, 1.6], "range_without_RPBE": [2.2, 1.9, 1.6]}}, "backward": {"rev-vdW-DF2_zero_point_change_to_the_top_eV": -0.04, "rev-vdW-DF2_prefactor_over_the_top_at_300_°C_per_s": "5.9e+12", "log10_rate_constant_per_s": {"rev-vdW-DF2": [4.4, 5.9, 6.9], "r²SCAN+rVV10": [3.8, 5.4, 6.5], "optB88-vdW": [4.6, 6.0, 7.1], "RPBE": [2.9, 4.7, 5.9], "range": [1.7, 1.3, 1.2], "range_without_RPBE": [0.8, 0.6, 0.6]}}}, "in_rev-vdW-DF2": {"apart": {"MoCp2*": "Mo to 6 Mo; C to 2 Mo (×2); C to 1 Mo (×5); C to 3 Mo (×2); H to 1 Mo (×2)", "H*": "H to 2 Mo", "Mo(Cp)*": "Mo to 6 Mo; C to 1 Mo (×2); C to 3 Mo (×2); H to 1 Mo (×2)", "CpH*": "C to 1 Mo; C to 2 Mo (×3)"}, "along_the_path": {"before": {"eV_against_the_top_on_the_structures_mesh": -0.4, "parting_Mo1–C4_Å": 2.48, "forming_C6–H22_Å": 1.16, "bonded": "Mo to 6 Mo; C to 1 Mo (×7); C to 3 Mo (×2); H to 1 Mo (×3)"}, "top": {"eV_against_the_top_on_the_structures_mesh": 0.0, "parting_Mo1–C4_Å": 2.65, "forming_C6–H22_Å": 1.1, "bonded": "Mo to 6 Mo; C to 2 Mo (×2); C to 1 Mo (×5); C to 3 Mo (×2); H to 1 Mo (×2)"}, "after": {"eV_against_the_top_on_the_structures_mesh": -0.5, "parting_Mo1–C4_Å": 3.62, "forming_C6–H22_Å": 1.11, "bonded": "Mo to 6 Mo; C to 2 Mo; C to 1 Mo (×4); C to 3 Mo (×3); H to 1 Mo (×2)"}}, "at_the_top": {"bonds_to_the_slab_Å": {"Mo1–Mo(s)": [2.48, 2.66, 2.68, 2.92, 2.96, 3.04], "C2–Mo(s)": [2.49, 2.67], "C4–Mo(s)": [2.22], "C6–Mo(s)": [2.64], "C8–Mo(s)": [2.45, 2.47], "C10–Mo(s)": [2.3], "C14–Mo(s)": [2.31], "C16–Mo(s)": [2.35, 2.4, 2.48], "H17–Mo(s)": [2.1], "C18–Mo(s)": [2.34, 2.39, 2.45], "H19–Mo(s)": [2.1], "C20–Mo(s)": [2.25]}, "own_bonds_Å": {"Mo1–C4": 2.65, "C2–C4": 1.48, "C4–C6": 1.55, "C6–C8": 1.55, "C2–C10": 1.42, "C8–C10": 1.5, "Mo1–C12": 2.19, "Mo1–C14": 2.47, "C12–C14": 1.45, "C14–C16": 1.52, "C16–H17": 1.14, "C16–C18": 1.54, "Mo1–C20": 2.62, "C12–C20": 1.46, "C18–C20": 1.5}, "bader_charge_e": -1.86, "bader_charges_e": {"Mo1": 0.45, "C2": -0.19, "C4": -0.31, "C6": 0.02, "C8": -0.34, "C10": -0.2, "C12": -0.21, "C14": -0.27, "C16": -0.4, "C18": -0.39, "C20": -0.25}, "work_function_eV": {"clean": 4.46, "with_it": 3.89}, "d_band_centre_of_the_bonded_atoms_when_clean_eV": -0.19, "largest_move_of_a_slab_atom_Å": 0.16, "wavenumbers_cm-1": "29i 96 109 127 139 149 162 180 224 229 251 269 275 284 369 425 457 517 531 562 595 662 691 697 704 719 775 811 818 831 843 850 866 914 915 938 953 963 979 992 1016 1022 1041 1084 1091 1104 1137 1182 1207 1212 1271 1273 1276 1346 1405 2500 2503 2810 2931 2944 2966 2975 2998 3043 3050 3070", "structure_Å": "Mo1 0.00 0.00 0.79; C2 3.30 -0.33 2.20; H3 3.47 0.71 2.48; C4 1.96 -0.97 2.28; H5 1.24 -0.46 2.94; C6 2.30 -2.45 2.58; H7 2.55 -2.58 3.66; C8 3.59 -2.59 1.73; H9 4.16 -3.53 1.87; C10 4.31 -1.31 2.04; H11 5.33 -1.24 2.43; C12 -1.36 -0.62 2.39; H13 -1.14 -0.33 3.42; C14 -2.34 0.06 1.56; H15 -2.85 0.94 1.99; C16 -3.17 -0.95 0.78; H17 -4.23 -0.99 1.19; C18 -2.47 -2.30 1.02; H19 -3.20 -3.02 1.51; C20 -1.29 -1.99 1.90; H21 -0.89 -2.78 2.56; H22 1.51 -3.18 2.32; Mo(s) -0.40 -0.73 -1.54; Mo(s) 1.98 0.66 -1.42; Mo(s) -0.06 2.24 -0.67; Mo(s) -2.41 0.86 -0.60; Mo(s) 2.09 -1.50 0.13; Mo(s) -0.36 -2.83 0.03; Mo(s) 4.56 -0.16 0.07; Mo(s) 4.07 -3.15 -0.63; Mo(s) -2.81 -2.07 -1.40; Mo(s) -4.89 -0.42 -0.72; Mo(s) -2.70 -4.40 0.01"}}, "notes": ["Whatever has over nine atoms other than H is in a wider cell than the rest. Each energy is taken against its own cell's clean slab."], "doubts": ["Some of these results are doubtful; see the notes after them."], "notes_on_the_results": {"doubts": ["MoCp2* has a ring that lies on the slab, and holds its Mo by only one carbon, so it's well on the way to splitting."]}, "run_times": ["a search for a fragment's poses with the learned potential PET-MAD (120 atoms): 1,013 s on 16 vCPUs (AMD EPYC).", "a search for a step's saddles with the learned potential PET-MAD, 2 runs (121 atoms): 2,710 to 5,019 s each on 16 vCPUs (AMD EPYC, Intel Xeon).", "rev-vdW-DF2 search for a saddle and its ends in our DFT code, with the learned potential PET-MAD choosing the steps, 2 runs (121 atoms): 1,970 to 3,899 s each on 16 vCPUs (AMD EPYC, Intel Xeon).", "rev-vdW-DF2 relaxation of a slab in our DFT code (99 atoms): 82 s on 16 vCPUs (AMD EPYC).", "rev-vdW-DF2 single point on a slab in our DFT code, with a search for lower electronic states, 3 runs (99 to 121 atoms): 57 to 800 s each on 16 vCPUs (AMD EPYC).", "r²SCAN+rVV10 single point on a slab in our DFT code, with a search for lower electronic states, 2 runs (99 to 121 atoms): 197 to 314 s each on 16 vCPUs (AMD EPYC).", "optB88-vdW single point on a slab in our DFT code, with a search for lower electronic states, 2 runs (99 to 121 atoms): 90 to 230 s each on 16 vCPUs (AMD EPYC, Intel Xeon).", "RPBE single point on a slab in our DFT code, with a search for lower electronic states, 2 runs (99 to 121 atoms): 51 to 69 s each on 16 vCPUs (AMD EPYC).", "searches for saddles and their ends with a learned potential, and not DFT (121 atoms): 25 s on one shared H100.", "rev-vdW-DF2 force constants of an adsorbate by finite differences in our DFT code, 4 runs (121 atoms): 1,352 to 2,966 s each on 16 vCPUs (AMD EPYC, Intel Xeon)."]}